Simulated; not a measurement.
{"formula": "CaAs", "space_group": "P-62m", "property": "lattice thermal conductivity", "of": {"temperature_K": 600}, "method": {"name": "the phonons' Boltzmann equation with three-phonon, four-phonon and isotope scattering but none by electrons, and wave-like tunnelling between branches, on forces from r²SCAN+rVV10", "program": "The DFT code, phono3py 4.13 and FourPhonon 1.3, with our own scripts for the force constants", "known_error": "In our test of r²SCAN near 300 K on 44 crystals that are bonded in three dimensions, it lay typically 13% above single crystals' measured values and 50% above polycrystals', and one in ten was off by a factor of 2. None of those was a metal or a magnet, or held hydrogen."}, "notes": ["The conductivity is a mean over directions, for the perfect lattice as it is at 0 K, whether or not that survives to this temperature.", "The strongest bonds set the cubic forces' share, which says little of a loosely held atom.", "The carriers' medians are weighted by the heat that each mode carries, and that of the free path needn't be the product of the other two. These medians follow whichever modes still carry the heat, so more scattering can raise them.", "Branches are counted from the lowest at each wavevector.", "The phonons' mesh has 891 wavevectors, and a listed mode's share of the heat is that of all its equivalent wavevectors together. The modes nearest Γ also stand for the longer waves that the mesh misses, so their shares, and those of the lowest frequencies, depend on the mesh.", "Tunnelling between branches is in the conductivity, and is left out of the shares of the heat and of the medians.", "The grains' walls are taken to scatter every phonon. The values by axis within one grain have the bulk crystal's tunnelling.", "As calculated, the crystal has no gap, or one of under 0.1 eV. Heat that electrons carry, which is most of a good metal's, is left out, and so is their scattering of phonons.", "An element's sites are numbered in the order in which the structure lists them.", "The heat capacity and the diffusivity too are the vibrations' alone.", "Wavevectors q are in the reciprocal axes of the conventional cell."], "caution": "Some of these results are doubtful; see the notes after them.", "structure": {"cell": {"a": 7.831, "c": 5.884}, "sites": [["Ca", "3f", 0.3156, 0, 0], ["Ca", "3g", 0.6496, 0, 0.5], ["As", "2e", 0, 0, 0.2879], ["As", "4h", "1/3", "2/3", 0.2171]], "relaxed_in": "r²SCAN+rVV10", "starting_structure": "a measured one from the Crystallography Open Database"}, "values": {"conductivity_W_per_m_K": 2.8, "conductivity_by_axis_W_per_m_K": {"a": 2.8, "b": 2.8, "c": 2.7}, "isotopically_pure_conductivity_W_per_m_K": 2.8, "conductivity_in_100_nm_grains_W_per_m_K": 2.0, "conductivity_by_axis_within_one_100_nm_grain_W_per_m_K": {"a": 2.1, "b": 2.1, "c": 2.0}, "frequency_below_which_heat_is_carried_in_100_nm_grains_cm-1": {"50%": 72, "90%": 162}, "percent_of_heat_by_the_lowest_three_branches_in_100_nm_grains": 62, "lattice_thermal_diffusivity_mm2_per_s": 1.8, "isochoric_heat_capacity_MJ_per_m3_K": 1.57, "heat_carriers": {"median_free_path_nm": 20, "median_speed_km_per_s": 2.8, "median_lifetime_ps": 5.8, "percent_of_heat_capacity_that_carries_half_the_heat": 1.1}, "frequency_below_which_heat_is_carried_cm-1": {"50%": 56, "90%": 133}, "percent_of_heat_by_frequency_cm-1": {"0 to 20": 7, "20 to 40": 29, "40 to 60": 18, "60 to 80": 15, "80 to 100": 14, "100 to 120": 5, "120 to 140": 3, "140 to 160": 2, "160 to 180": 3, "over 180": 4}, "percent_of_heat_by_branch": {"1": 20, "2": 22, "3": 30, "4": 3, "5": 3, "6": 3, "7 to 36": 20}, "modes_that_carry_the_most_heat": [{"branch": 2, "at": "q = (1/9, 0, 1/11)", "equivalent_wavevectors": 12, "frequency_cm-1": 24, "speed_km_per_s": 3.1, "lifetime_ps": 67, "percent_of_heat": 7.2}, {"branch": 3, "at": "q = (1/9, 0, 0)", "equivalent_wavevectors": 6, "frequency_cm-1": 28, "speed_km_per_s": 5.0, "lifetime_ps": 42, "percent_of_heat": 6.9}, {"branch": 1, "at": "q = (1/9, 0, 0)", "equivalent_wavevectors": 6, "frequency_cm-1": 16, "speed_km_per_s": 2.9, "lifetime_ps": 89, "percent_of_heat": 4.7}, {"branch": 3, "at": "q = (0, 0, 1/11)", "equivalent_wavevectors": 2, "frequency_cm-1": 28, "speed_km_per_s": 5.2, "lifetime_ps": 69, "percent_of_heat": 4.3}, {"branch": 3, "at": "q = (1/9, 0, 1/11)", "equivalent_wavevectors": 12, "frequency_cm-1": 38, "speed_km_per_s": 4.9, "lifetime_ps": 7.2, "percent_of_heat": 2.0}, {"branch": 3, "at": "q = (1/9, 1/9, 0)", "equivalent_wavevectors": 6, "frequency_cm-1": 48, "speed_km_per_s": 4.9, "lifetime_ps": 13, "percent_of_heat": 1.6}, {"branch": 1, "at": "q = (1/9, 0, 1/11)", "equivalent_wavevectors": 12, "frequency_cm-1": 22, "speed_km_per_s": 2.9, "lifetime_ps": 16, "percent_of_heat": 1.4}, {"branch": 3, "at": "q = (2/9, 1/9, 1/11)", "equivalent_wavevectors": 24, "frequency_cm-1": 75, "speed_km_per_s": 4.3, "lifetime_ps": 4.5, "percent_of_heat": 1.4}], "heat_capacity_weighted_anharmonic_linewidth_percent_of_frequency": 2.9, "cubic_forces_at_classical_thermal_displacements_percent_of_harmonic": 30, "four_phonon_percent_of_heat_carrying_phonons_scattering": 10, "tunnelling_percent_of_conductivity": 11}, "ground_state": {"method": "r²SCAN+rVV10", "program": "dft", "energy_above_hull_meV_per_atom": 0, "magnetic_order": "none"}, "notes_on_the_results": {"notes": ["The force constants were fitted to the forces in 90 randomly displaced supercells, without the long-range forces of Born charges, which couldn't be calculated.", "The conductivity would be 11% higher without four-phonon scattering, and unchanged in the relaxation-time approximation.", "Our own correction for the longest sound waves, which phono3py's mesh samples poorly, gives 11% of the conductivity.", "Tunnelling isn't calculated again for the mean values without four-phonon scattering, with one isotope of each element and in grains, but is held at 0.29 W/(m K).", "By the fitted force constants, the lowest optical mode at Γ is 94 cm⁻¹, moving the atoms mostly along c, with 100% of its kinetic energy on As (100% on As2); and the lowest mode of the waves that double the cell, at M, is 66 cm⁻¹, moving the atoms mostly along c, with 77% of its kinetic energy on As (49% on As1 and 28% on As2) and 23% on Ca (13% on Ca1 and 10% on Ca2).", "The fitted force constants give no imaginary phonon.", "Its harmonic spectrum, by frozen waves, isn't settled, since in the runs for the forces the crystal didn't keep the energy or the gap with which it relaxed. So its stability isn't known, and the same may have spoilt the numbers here.", "The remaining notes are on the crystal's structure and ground state.", "Learned potentials relaxed some other structures of this formula and put them higher, and DFT didn't calculate them, so one may still be lower.", "In r²SCAN+rVV10, a gap as narrow as this crystal's is often half the real one, or less."]}, "run_times": {"this_property": ["Drawing of randomly displaced supercells: 1 s on 4 vCPUs (AMD EPYC).", "r²SCAN+rVV10 single point, 94 runs: from 19 s (36 atoms, 20 k-points) to 2.0 min (60 atoms, 20 k-points) on 16 vCPUs, summing to 77 min.", "phono3py and FourPhonon, phonon Boltzmann transport with three-phonon scattering and randomly sampled four-phonon processes, after a fit of force constants to given forces (12 atoms, 891 three-phonon q-points): 3.9 min on 16 vCPUs (Intel Xeon).", "Together these used 22 vCPU-hours."]}}